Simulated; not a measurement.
{"formula": "ZnMn4O8", "space_group": "R-3m", "property": "magnetic ordering temperature, exchange couplings and magnons", "method": {"name": "r²SCAN+U (U = 1.7 eV on Mn) fit to collinear orders' energies, with a classical Monte Carlo", "program": "The DFT code and UppASD 6.0.2", "known_error": "On oxides and fluorides with a U it was mostly too low, and came within a quarter of the measured ordering temperature for 7 of 9 in our first test but only 1 of 11 in a second, where it gave 0.1 to 2 times the measured one, and it was far too high for a ferromagnetic iodide."}, "notes": ["These values belong to the calculated collinear order, which may well not be the real one, and another order would have others.", "The couplings are from the energies of collinear orders, with the relaxed crystal held. 23 runs were made, in cells of up to 26 atoms. The k-meshes have 64 to 125 points.", "The magnons are from linear spin-wave theory without anisotropy.", "The Curie–Weiss temperature is much rougher than an ordering temperature, and can have the wrong sign where couplings compete.", "A coupling's neighbours are the number of such pairs that an atom of its first site has, on average.", "With a U the couplings and magnons may still be too strong. Classical spins order too low, which can hide that in the temperature.", "An element's sites are numbered as they come in the structure.", "The remaining notes are on the crystal's structure and ground state.", "In our tests on oxides, the gap in r²SCAN with a U missed measured ones by 0.5 eV on average, and was about as often too wide as too narrow.", "r²SCAN+U can choose the wrong magnetic order, or give one to a crystal that really has none."], "caution": "The crystal's structure or ground state is in some doubt; see the notes after the results.", "structure": {"cell": {"a": 5.863, "c": 14.855}, "sites": [["Zn", "3a", 0, 0, 0], ["Mn", "3b", 0, 0, 0.5], ["Mn", "9d", 0.5, 0, 0.5], ["O", "6c", 0, 0, 0.2316], ["O", "18h", 0.1503, 0.8497, 0.098]], "relaxed_in": "r²SCAN+U (U = 1.7 eV on Mn)", "starting_structure": "a calculated one from the Alexandria database"}, "values": {"neel_temperature_K": 113, "mean_field_temperature_K": 207, "curie_weiss_temperature_K": -33, "model_keeps_the_order": true, "magnon_bandwidth_meV": 58, "fastest_magnon_speed_km_per_s": 3.4, "slowest_magnon_speed_km_per_s": 1.0, "mean_spins_with_what_they_induce_μB": {"Mn1": 5.0, "Mn2": 3.0}, "chief_couplings": [{"pair": "Mn1–Mn2", "distance_Å": 2.93, "neighbours": 6, "spins": "opposed", "J_meV": -5.5}, {"pair": "Mn1–Mn2", "distance_Å": 5.08, "neighbours": 6, "spins": "opposed", "J_meV": -2.1}, {"pair": "Mn1–Mn2", "distance_Å": 5.23, "neighbours": 6, "spins": "parallel", "J_meV": -0.29}, {"pair": "Mn1–Mn2", "distance_Å": 6.68, "neighbours": 12, "spins": "parallel", "J_meV": 0.18}, {"pair": "Mn2–Mn2", "distance_Å": 2.93, "neighbours": 4, "spins": "parallel", "J_meV": 12.0}, {"pair": "Mn2–Mn2", "distance_Å": 5.23, "neighbours": 4, "spins": "opposed", "J_meV": -0.19}, {"pair": "Mn2–Mn2", "distance_Å": 5.86, "neighbours": 4, "spins": "parallel", "J_meV": -1.6}, {"pair": "Mn1–Mn1", "distance_Å": 5.86, "neighbours": 6, "spins": "parallel", "J_meV": -1.4}]}, "ground_state": {"method": "r²SCAN+U", "program": "dft", "energy_above_hull_meV_per_atom": 102, "magnetic_order": "antiferromagnetic", "kind_of_order_is_decided_in_this_method": false}, "notes_on_the_results": {"notes": ["They are fitted to E = −Σ J e·e over pairs of unit vectors, so a positive J favours parallel spins. There are 14 couplings, out to 6.7 Å, which take in those of longer bonds. Of the couplings, 6 are too small to tell from none, and taken as none. The fit misses the energies by 0.26 meV per spin, where those energies span 39 meV per spin.", "All of one atom's couplings add up to: Mn1 +37.5, Mn2 +57.4 meV. In such a sum each counts as positive where it favours this order. In the model, parallel spins lie 23 meV per spin above this order, with the structure held.", "In the model this order is stable against every small turn, so no spiral, canting or other order lies lower.", "With the same couplings, quantum spins that all had one S would have mean-field and Curie–Weiss temperatures (S + 1)/S times as large as these classical ones. But the model's moments differ in size, and if the real spins do too, no such factor holds.", "The remaining notes are on the crystal's structure and ground state.", "Learned potentials relaxed some other structures of this formula and put them higher, and DFT didn't calculate them, so one may still be lower.", "The magnetic order is undecided, since the lowest states are too close to rank with confidence.", "The gap depends on the order: in r²SCAN+U and on the same k-points, another state, with a net moment of 4.0 μB per formula unit, has no gap."]}, "run_times": {"this_property": ["r²SCAN+U single point, 8 runs (spin-polarised): from 15 s (13 atoms, 5×5×5 k-mesh) to 26 s (26 atoms, 64 k-points) on 4 vCPUs (AMD EPYC), summing to 2.7 min.", "r²SCAN+U single point, 15 runs (26 atoms, spin-polarised): from 14 s (64 k-points) to 52 s (75 k-points) on 16 vCPUs, summing to 5.2 min.", "UppASD, classical Heisenberg Monte Carlo temperature scan with the model's ground state and spin waves (8 spins and 102 couplings per cell, supercells of some thousands of spins): 2.6 min on 16 vCPUs (AMD EPYC).", "Together these used 2.3 vCPU-hours."]}}